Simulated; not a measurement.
{"material": "amorphous Al₅₈Hf₃₀La₁₂ oxide", "family": "amorphous high-κ oxides", "design": {"base": "Al", "second": "Hf", "second_percent": 30, "third": "La", "third_percent": 12, "fourth": null, "fourth_percent": 0, "nitrogen": 0}, "nominal_atomic_percent": {"Al": 21.89, "Hf": 11.32, "La": 4.53, "O": 62.26}, "method": "One cell of this glass, which learned potentials quenched from the melt and DFT then relaxed. One cell's values scatter about the glass's. Springs kept the hot anions from pairing. So fast a quench leaves more disorder than a real glass has, and the composition may really crystallise or unmix. VASP then calculated the cells in r²SCAN+rVV10 at one k-point, without spin. A cell counts as relaxed if no force is over 0.15 eV/Å. A learned potential proposes how the ions follow a strain or a field, and directions in which it slides are pinned. That can leave one cell's modulus a fifth too high. The moduli are Voigt's averages, an upper bound. Neighbours are counted within 1.32 times the cation's usual distance to its three nearest anions, and their means are over the cations. The mean bond length averages each kind of bond's median. The formation energy is from the elements' crystals and molecules, whose runs had their own cutoff and k-meshes, with no correction. The electrons' responses are plain r²SCAN's. The spectrum is of independent electrons on a finer mesh, with the empty bands raised by HSE06's shift. Tauc's line is fitted where α is 30,000 to 200,000 per cm, and no gap is given where it ends well below the cells' lowest transitions. The index is at 633 nm, from ε∞ in a finite field, with that spectrum's dispersion.", "check_against_measurements": {"summary": "Against measurements on dense films and bulk glasses of oxides and oxynitrides, this method's mean error, and its root-mean-square error in a change, were: density 1% low and 5% (45 cases); Young's modulus 18% low and 21% (29 cases); index 1% high and 3% (34 cases); dielectric constant κ 3% low and 37% (76 cases); Tauc gap 13% low and 23% (31 cases, and 1 with no value). Over amorphous materials of all sorts, they were 1% high and 2% for 50 bond lengths, and 1% high and 13% for 53 coordination numbers. No formation energy or thermal conductivity was compared.", "properties": {"density": {"bar": "met", "least_change_taken_as_resolved": "12%"}, "Young's modulus": {"bar": "missed, with an error in a change of 21% (23% among films), against a bar of 11% and 64% for predicting no change", "least_change_taken_as_resolved": "26%"}, "refractive index": {"bar": "missed, with an error in a change of 4.1% among films, against a bar of 3.5% and 19% for predicting no change", "least_change_taken_as_resolved": "7%"}, "dielectric constant κ": {"bar": "missed, with an error in a change of 37% (45% among films), against a bar of 15% and 90% for predicting no change", "least_change_taken_as_resolved": "57%"}, "Tauc gap": {"bar": "missed, with an error in a change of 23%, against a bar of 9% and 39% for predicting no change", "least_change_taken_as_resolved": "26%"}, "mean bond length": {"bar": "missed, with an error in a change of 2.7% among films, against a bar of 2% and 22% for predicting no change", "least_change_taken_as_resolved": "4%"}, "mean coordination number": {"bar": "missed, with an error in a change of 13% (15% among films), against a bar of 10% and 69% for predicting no change", "least_change_taken_as_resolved": "17%"}}}, "atoms_in_the_cell": {"Al": 21, "Hf": 11, "La": 5, "O": 61}, "density_g_per_cm3": 5.812, "youngs_modulus_gpa": 119.791, "mean_coordination": 5.324, "mean_bond_length_angstrom": 2.038, "formation_energy_ev_per_atom": -3.438, "static_dielectric_constant": 16.121, "refractive_index": 1.878, "tauc_gap_ev": 5.687, "bulk_modulus_gpa": 105.245, "shear_modulus_gpa": 45.711, "electronic_dielectric_constant": 3.449, "hse06_gap_between_levels_at_gamma_ev": 5.466, "failures": [], "structure_from_the_learned_potential": {"cubic_cell_side_angstrom": 10.651, "positions_angstrom": {"Al": [[6.63, 1.32, 8.022], [3.967, 0.076, 10.177], [8.925, 8.545, 0.286], [2.221, 6.742, 8.499], [6.84, 4.008, 3.893], [5.704, 1.843, 1.299], [9.231, 7.071, 5.139], [6.889, 10.441, 10.606], [2.93, 7.068, 5.735], [6.905, 6.927, 9.191], [4.631, 2.994, 9.272], [4.197, 2.484, 3.715], [1.902, 8.729, 10.017], [1.856, 3.719, 8.896], [6.96, 0.83, 5.188], [2.621, 2.35, 0.76], [5.787, 7.548, 4.434], [0.373, 7.586, 1.889], [4.228, 5.456, 3.334], [0.839, 9.223, 4.729], [7.855, 5.271, 6.874]], "Hf": [[6.4, 4.747, 1.06], [9.699, 1.642, 4.05], [1.265, 10.393, 2.002], [7.759, 9.082, 2.939], [9.686, 2.296, 7.401], [4.984, 9.405, 7.599], [1.272, 4.188, 4.564], [4.14, 10.064, 4.557], [9.393, 4.73, 2.537], [2.358, 5.598, 1.099], [1.826, 1.311, 6.246]], "La": [[4.665, 8.11, 1.236], [9.492, 1.712, 0.241], [9.773, 5.217, 9.486], [9.651, 9.055, 7.834], [4.696, 4.697, 6.737]], "O": [[3.882, 2.207, 1.986], [7.13, 8.966, 0.974], [8.37, 1.711, 5.828], [2.723, 7.067, 10.192], [10.183, 8.497, 5.59], [5.768, 0.228, 9.162], [5.727, 3.128, 10.614], [6.206, 6.47, 0.06], [5.151, 8.633, 5.737], [2.247, 7.397, 1.993], [5.156, 0.06, 0.852], [4.356, 6.402, 4.935], [0.171, 2.727, 5.61], [1.207, 5.349, 8.591], [9.974, 0.571, 2.317], [2.665, 9.847, 0.529], [8.669, 10.051, 10.003], [3.495, 9.49, 8.984], [0.23, 0.54, 7.374], [7.64, 7.684, 4.411], [7.445, 5.296, 2.753], [2.901, 10.497, 3.143], [2.214, 2.718, 7.494], [5.704, 9.154, 3.371], [5.405, 6.751, 2.881], [8.235, 1.612, 8.603], [3.501, 1.762, 9.947], [1.943, 5.613, 5.75], [6.651, 5.571, 8.118], [5.327, 1.197, 4.397], [10.056, 5.792, 4.185], [9.142, 7.859, 1.933], [3.499, 0.129, 6.341], [1.211, 1.386, 0.879], [0.69, 0.333, 4.678], [6.927, 4.766, 5.512], [8.65, 7.357, 9.626], [1.053, 8.155, 8.528], [8.013, 0.096, 3.976], [6.215, 3.097, 2.437], [9.027, 4.185, 7.508], [6.317, 8.38, 8.515], [2.686, 2.602, 4.701], [0.32, 8.773, 0.43], [0.146, 3.3, 3.0], [5.539, 2.658, 7.806], [3.655, 4.359, 8.84], [3.52, 7.08, 7.394], [7.346, 1.19, 0.908], [0.072, 2.961, 9.115], [8.534, 4.197, 0.645], [4.312, 5.171, 1.447], [8.77, 6.762, 6.793], [1.975, 3.843, 0.12], [2.449, 8.607, 5.085], [0.197, 5.845, 1.316], [8.434, 3.18, 3.67], [6.425, 0.124, 6.713], [4.917, 4.031, 4.214], [0.458, 8.845, 3.104], [2.492, 4.939, 3.113]]}}, "structure_relaxed_by_dft": {"cubic_cell_side_angstrom": 10.627, "positions_angstrom": {"Al": [[6.607, 1.312, 7.997], [3.956, 0.093, 10.138], [8.894, 8.516, 0.271], [2.242, 6.729, 8.476], [6.821, 3.983, 3.891], [5.688, 1.811, 1.31], [9.218, 7.059, 5.119], [6.866, 10.411, 10.563], [2.94, 7.064, 5.714], [6.878, 6.906, 9.165], [4.622, 2.992, 9.253], [4.173, 2.476, 3.707], [1.913, 8.732, 9.979], [1.858, 3.712, 8.883], [6.935, 0.829, 5.19], [2.602, 2.346, 0.771], [5.796, 7.536, 4.403], [0.371, 7.565, 1.883], [4.216, 5.453, 3.315], [0.848, 9.211, 4.719], [7.82, 5.255, 6.858]], "Hf": [[6.399, 4.701, 1.066], [9.672, 1.621, 4.05], [1.257, 10.345, 1.977], [7.752, 9.094, 2.908], [9.664, 2.3, 7.392], [4.918, 9.372, 7.565], [1.253, 4.193, 4.563], [4.137, 10.029, 4.519], [9.374, 4.702, 2.536], [2.353, 5.589, 1.096], [1.839, 1.316, 6.236]], "La": [[4.697, 8.05, 1.151], [9.468, 1.702, 0.244], [9.761, 5.21, 9.464], [9.651, 9.048, 7.809], [4.658, 4.671, 6.706]], "O": [[3.874, 2.201, 1.977], [7.118, 8.931, 0.945], [8.35, 1.701, 5.834], [2.744, 7.066, 10.164], [10.181, 8.468, 5.586], [5.724, 0.246, 9.137], [5.726, 3.093, 10.591], [6.223, 6.417, 0.066], [5.167, 8.611, 5.711], [2.24, 7.393, 1.985], [5.143, 0.049, 0.84], [4.357, 6.402, 4.906], [0.168, 2.728, 5.614], [1.218, 5.344, 8.576], [9.921, 0.519, 2.316], [2.68, 9.831, 0.537], [8.648, 10.024, 9.963], [3.425, 9.51, 8.942], [0.246, 0.554, 7.388], [7.648, 7.68, 4.377], [7.432, 5.271, 2.759], [2.851, 10.533, 3.17], [2.238, 2.738, 7.469], [5.701, 9.15, 3.339], [5.405, 6.743, 2.851], [8.209, 1.605, 8.591], [3.478, 1.777, 9.927], [1.978, 5.593, 5.763], [6.609, 5.564, 8.083], [5.306, 1.199, 4.402], [10.059, 5.768, 4.187], [9.125, 7.838, 1.915], [3.503, 0.119, 6.319], [1.194, 1.38, 0.887], [0.66, 0.339, 4.707], [6.899, 4.729, 5.505], [8.615, 7.333, 9.585], [1.057, 8.127, 8.503], [7.991, 0.108, 3.986], [6.206, 3.066, 2.441], [8.994, 4.181, 7.504], [6.191, 8.364, 8.609], [2.672, 2.607, 4.696], [0.331, 8.76, 0.421], [0.147, 3.273, 2.996], [5.519, 2.653, 7.778], [3.656, 4.372, 8.841], [3.536, 7.124, 7.373], [7.332, 1.155, 0.934], [0.082, 2.966, 9.094], [8.532, 4.16, 0.652], [4.304, 5.154, 1.439], [8.726, 6.748, 6.764], [1.958, 3.836, 0.127], [2.462, 8.597, 5.055], [0.197, 5.828, 1.316], [8.417, 3.169, 3.674], [6.41, 0.103, 6.703], [4.896, 4.026, 4.19], [0.449, 8.818, 3.107], [2.475, 4.941, 3.108]]}}, "run_times": ["melt and quench on the learned potential PET-MAD-S 1.6 (with VASP's single points, to correct its pressure), 6 runs (98 to 101 atoms): 4,028 to 6,135 s each on 4 vCPUs (AMD EPYC, Intel Xeon).", "r²SCAN+rVV10 relaxation in VASP, 6 runs (98 to 101 atoms): 238 to 4,063 s each on 16 vCPUs (AMD EPYC, Intel Xeon).", "r²SCAN response to a field in VASP, 4 runs (98 to 101 atoms): 736 to 1,360 s each on 16 vCPUs (AMD EPYC, Intel Xeon).", "r²SCAN+rVV10 force constants in VASP, 4 runs (98 to 101 atoms): 296 to 514 s each on 16 vCPUs (AMD EPYC).", "r²SCAN+rVV10 elastic constants in VASP, 6 runs (98 to 101 atoms): 631 to 1,398 s each on 16 vCPUs (AMD EPYC, Intel Xeon).", "HSE06 levels in VASP, 4 runs (98 to 101 atoms): 200 to 314 s each on 16 vCPUs (AMD EPYC, Intel Xeon).", "r²SCAN optical spectrum in VASP, 4 runs (98 to 101 atoms): 405 to 1,732 s each on 16 vCPUs (AMD EPYC, Intel Xeon)."]}